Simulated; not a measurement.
{"formula": "Bi2Cu2ZrO4S2", "space_group": "I4/mmm", "property": "refractive index and optical absorption", "method": {"name": "r²SCAN with spin–orbit coupling, by independent particles, with the shift that would give HSE06's gap without the coupling, and without excitons, local fields or phonons", "program": "dft", "known_error": "In our tests it missed 15 measured gaps of compounds of Tl, Pb or Bi by 0.4 eV on average, mostly too low, and eight refractive indices were 4% too high."}, "notes": ["Each transition is smeared by 0.1 eV, which limits how well an onset is placed.", "The remaining notes are on the crystal's structure and ground state.", "r²SCAN binds monovalent Cu in oxides too weakly against divalent Cu and the metal, by about 0.1 eV for each Cu atom in our test against measurement. So it makes Cu₂O unstable against CuO and Cu, though the real one is stable.", "The ground state's two gaps alone don't show whether spin–orbit coupling has inverted the bands.", "r²SCAN puts Cu's and Ag's filled d levels too high, so such a compound's gap is typically 0.8 to 1.5 eV too narrow, and can close.", "With spin–orbit coupling a gap in r²SCAN is usually too narrow, unless the bands are inverted, so it needn't be nearer the real one than the gap without."], "caution": "Some of these results are doubtful; see the notes after them.", "values": {"refractive_index_at_long_wavelengths": 3.12, "electronic_permittivity": 9.72, "refractive_index_at_589_nm": 4.19, "refractive_index_at_589_nm_by_polarisation": {"across c": 4.36, "along c": 3.83}, "birefringence_at_long_wavelengths": 0.035, "birefringence_at_589_nm": 0.538, "abbe_number": null, "onset_of_direct_absorption_at_1_per_μm_eV": 1.42, "onset_above_band_gap_eV": 0.39, "onset_of_direct_absorption_at_10_per_μm_eV": 2.06, "direct_absorption_at_589_nm_per_μm": 15, "efficiency_of_an_ideal_solar_cell_0.5_μm_thick_by_direct_absorption_percent": 21.3}, "structure": {"cell": {"a": 3.74, "c": 22.87}, "sites": [["Bi", "4e", 0, 0, 0.3878], ["Cu", "4d", 0, 0.5, 0.25], ["Zr", "2a", 0, 0, 0], ["O", "8g", 0, 0.5, 0.0546], ["S", "4e", 0, 0, 0.1852]], "relaxed_in": "r²SCAN", "starting_structure": "a calculated one from the Alexandria database"}, "ground_state": {"method": "r²SCAN", "program": "dft", "energy_above_hull_meV_per_atom": 40, "magnetic_order": "none"}, "notes_on_the_results": {"notes": ["Those differ slightly, which adds to the error of any difference between the runs, and can by itself fail a check.", "Every transition is moved up by 0.70 eV, which without the coupling would make the least direct gap 1.66 eV, as in HSE06. The coupling narrows r²SCAN's least direct gap by 0.32 eV, to 0.63 eV, which the shift makes 1.34 eV. It narrows r²SCAN's band gap by 0.29 eV, and the same change turns the 1.31 eV in HSE06 into 1.03 eV.", "The absorption at 589 nm is rough: near that height above the edge, a sum on this k-mesh without the coupling is up to 30% off the converged absorption. The absorption that is given below without the coupling is the converged one.", "Some polarisation reaches 1 per μm at 1.38 eV, and at 1.61 eV all of them do, a spread of 0.22 eV. By axis, it is first reached at 1.38 eV across c and 1.61 eV along c.", "Up to 8 eV, the mean ε₂, smoothed by 0.1 eV, has peaks of 8.8 at 2.3 eV, 7.9 at 3.0 eV and 9.6 at 6.2 eV.", "Light of 589 nm lies above the direct gap, so the index there is the real part of a complex one, which we haven't tested and which can change fast with the wavelength. The mean index doesn't rise from 656 nm to 486, where it is 3.74 and 3.19, so it has no Abbe number.", "Sunlight (AM1.5G) offers 46.6 mA/cm² above the band gap of 1.03 eV, of which a film 500 nm thick on a mirror, with no reflection at its front, absorbs 31.7 by direct transitions. With only the radiative loss of a perfect absorber with that gap, a film's efficiency would be 21.3%. With so indirect a gap a real film also absorbs with a phonon's help, as silicon does, and could be far more efficient. That is as uncertain as the absorption near the edge.", "Without the coupling, by the same functional and shift, absorption would reach 1 per μm at 1.70 eV, which is 0.39 eV above its band gap of 1.31 eV; the spread between polarisations would be 0.38 eV; at 589 nm the absorption would be 2.3 per μm and the index 3.35; a film's efficiency would be 19.7%.", "The shift exceeds the unshifted direct gap with the coupling, so the strength of the absorption near the edge is uncertain."]}, "run_times": {"this_property": ["r²SCAN single point (11 atoms, 72 k-points): 10 s on 4 vCPUs (AMD EPYC).", "r²SCAN single point (11 atoms, 256 k-points): 15 s on 4 vCPUs (AMD EPYC).", "HSE06 single point with band energies (11 atoms, 147 k-points, bands at 3 k-points): 30 s on 16 vCPUs (AMD EPYC).", "r²SCAN+SOC single point with band energies (11 atoms, 100 k-points, with a search for the band edges over many further k-points): 12 s on 16 vCPUs (AMD EPYC).", "r²SCAN+SOC ground state and band symmetries (11 atoms, 8×8×8 k-mesh): 55 s on 16 vCPUs (AMD EPYC).", "r²SCAN+SOC single point with independent-particle optics (11 atoms, 144 k-points, 9,216-point k-mesh for the optics, 196 bands): 7.8 min on 16 vCPUs (AMD EPYC).", "r²SCAN single point with independent-particle optics (11 atoms, 144 k-points, 9,216-point k-mesh for the optics, 98 bands): 60 s on 16 vCPUs (AMD EPYC).", "r²SCAN single point with independent-particle optics (11 atoms, 200 k-points, 40 empty bands, k·p interpolation between the k-points): 2.4 min on 4 vCPUs (AMD EPYC).", "Together these used 3.0 vCPU-hours."]}}